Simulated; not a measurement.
{"formula": "Ag2TcI6", "space_group": "R-3", "property": "magnetic ground state among collinear orders", "method": {"name": "r²SCAN+rVV10", "program": "dft", "known_error": "On insulators without a U in our tests, it told rightly whether a magnet has a net moment or is an antiferromagnet in 124 of 135, missed measured ordered moments by 0.4 μB on average, and gave an order to 9 of 22 that really have none. Its competing phases and elements may have used any of our builds. Put on one zero, their energies agreed within 0.13 meV per atom in nine of ten, but about one magnetic run in fifty ended in another state."}, "notes": ["The moments are spins alone, and a site's is that within a sphere whose radius is about 0.4 of its atom's shortest bond. That holds only a third to three quarters of a 4d or 5d ion's spin.", "The values with spin–orbit coupling rest on a further run, with no atom moved and the spins started along c. All the others leave it out.", "Without a U, the gap in r²SCAN+rVV10 of a compound with moments on an open d shell can be several times too narrow."], "caution": "Some of these results are doubtful; see the notes after them.", "values": {"magnetic_order": "antiferromagnetic", "kind_of_order_is_decided_in_this_method": true, "net_moment_μB_per_formula_unit": 0.0, "site_moments_μB": {"Tc": [2.24, -2.24]}, "with_spin_orbit": {"sizes_of_spin_moments_μB": {"Tc": 2.22}}, "without_it_on_the_same_k_points": {"sizes_of_spin_moments_μB": {"Tc": 2.24}}, "list_of_orders": [{"order": "the ground state's order (spins opposed in 2/3 of the Tc–Tc pairs at 7.28 Å and 2/3 at 7.74 Å)", "energy_meV_per_magnetic_atom": -26}, {"order": "spins opposed in 2/3 of the Tc–Tc pairs at 7.28 Å and 1/3 at 7.74 Å", "energy_meV_per_magnetic_atom": -23}, {"order": "spins opposed in none of the Tc–Tc pairs at 7.28 Å and all at 7.74 Å", "energy_meV_per_magnetic_atom": -5.0}, {"order": "parallel spins", "energy_meV_per_magnetic_atom": 0}]}, "structure": {"cell": {"a": 7.279, "c": 19.433}, "sites": [["Ag", "6c", 0, 0, 0.3192], ["Tc", "3a", 0, 0, 0], ["I", "18f", 0.0172, 0.3136, 0.0829]], "relaxed_in": "r²SCAN+rVV10", "starting_structure": "a calculated one, made by putting other elements into a structure from the Materials Project or the Crystallography Open Database and relaxing it with the learned potential PET-OMat"}, "ground_state": {"method": "r²SCAN+rVV10", "program": "dft", "energy_above_hull_meV_per_atom": 0}, "notes_on_the_results": {"notes": ["By their coarse meshes of k-points, the list's energies can be several meV off.", "The crystal's relaxation moved far from the starting structure.", "Spins are opposed in 2/3 of the Tc–Tc pairs at 7.28 Å and in 2/3 at 7.72 Å. The spins form alternating (012) layers, 5.3 Å apart. With its spins parallel, the net moment is 3.00 μB per formula unit, which counts the spin outside the spheres too.", "This is the lowest state found from five collinear starts. The list's distances and energies, per Tc, are from rougher runs with fewer k-points, on the structure relaxed from parallel spins. With the two compared states relaxed and with the full k-points, this state lies 26 meV per Tc below parallel spins. The list leaves out the state without moments, which lies at +965.", "By our own fit to the orders' energies, the Tc–Tc pairs at 7.28 Å favour opposed spins, yet this order has 1/3 of them parallel. So a non-collinear order, which this search leaves out, is likely to be lower."]}}